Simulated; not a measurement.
{"formula": "Ta2FeRh", "space_group": "P4/mmm", "property": "magnetic ordering temperature, exchange couplings and magnons", "method": {"name": "r²SCAN linear response, with a classical Monte Carlo", "program": "The DFT code and UppASD 6.0.2"}, "notes": ["The spins are turned slightly, with all the electrons free to relax, and the energy is mapped on E = −Σ J e·e over pairs of unit vectors, so a positive J favours parallel spins.", "The response is on a k-mesh of 784 points, with 92 empty bands and a smearing of 0.1 eV.", "The Curie–Weiss temperature is much rougher than an ordering temperature, and can have the wrong sign where couplings compete.", "A coupling's neighbours are the number of such pairs that an atom of its first site has, on average.", "The values leave out spin–orbit coupling.", "The remaining notes are on the crystal's structure and ground state.", "r²SCAN puts the magnetic metals Cr, Fe and Co too low in energy beside many of their compounds, so one that has been made can seem unstable, most of all where that element is among its competing phases.", "r²SCAN can give a metal moments that are too large, or that the real one lacks, and can choose the wrong order."], "structure": {"cell": {"a": 2.993, "c": 6.747}, "sites": [["Ta", "2g", 0, 0, 0.2339], ["Fe", "1c", 0.5, 0.5, 0], ["Rh", "1d", 0.5, 0.5, 0.5]], "relaxed_in": "r²SCAN", "starting_structure": "a calculated one from the Alexandria database"}, "values": {"curie_temperature_K": 318, "mean_field_temperature_K": 382, "curie_weiss_temperature_K": 226, "model_keeps_the_order": true, "magnon_bandwidth_meV": 152, "mean_spins_within_spheres_μB": {"Fe": 1.81}, "chief_couplings": [{"pair": "Fe–Fe", "distance_Å": 2.99, "neighbours": 4, "spins": "parallel", "J_meV": 8.9}, {"pair": "Fe–Fe", "distance_Å": 4.23, "neighbours": 2, "spins": "parallel", "J_meV": -1.3}, {"pair": "Fe–Fe", "distance_Å": 4.23, "neighbours": 2, "spins": "parallel", "J_meV": -0.7}, {"pair": "Fe–Fe", "distance_Å": 5.99, "neighbours": 4, "spins": "parallel", "J_meV": 9.2}, {"pair": "Fe–Fe", "distance_Å": 6.69, "neighbours": 8, "spins": "parallel", "J_meV": 0.7}, {"pair": "Fe–Fe", "distance_Å": 6.75, "neighbours": 2, "spins": "opposed", "J_meV": -10.6}, {"pair": "Fe–Fe", "distance_Å": 7.38, "neighbours": 8, "spins": "opposed", "J_meV": -0.25}, {"pair": "Fe–Fe", "distance_Å": 8.47, "neighbours": 4, "spins": "parallel", "J_meV": 0.6}]}, "ground_state": {"method": "r²SCAN", "program": "dft", "energy_above_hull_meV_per_atom": 105, "magnetic_order": "ferrimagnetic", "kind_of_order_is_decided_in_this_method": false}, "notes_on_the_results": {"notes": ["In this calculation it is a metal. The moments on Ta (0.14 μB) and Rh (0.14 μB) count as induced, and not as spins.", "All of one atom's couplings add up to: Fe +98.7 meV. In such a sum each counts as positive where it favours this order. The model fades them out between 7 and 14 Å, and each sum is of the faded ones, though the chief couplings are given whole. In the model, parallel spins lie 20 meV per spin above this order, with the structure held.", "In the model this order is stable against every small turn, so no spiral, canting or other order lies lower.", "The magnons are from linear spin-wave theory without anisotropy, and no stiffness is given for the long waves, since it would rest on the net moment, and these spins don't add up to the crystal's. The higher magnons would be broadened by the electrons' spin flips."]}, "run_times": {"this_property": ["r²SCAN single point (8 atoms, 128 k-points, spin-polarised, light settings): 20 s on 4 vCPUs (Intel Xeon).", "r²SCAN single point with exchange couplings (8 atoms, 784 k-points, spin-polarised): 9.0 min on 16 vCPUs (AMD EPYC).", "UppASD, classical Heisenberg Monte Carlo temperature scan with the model's ground state and spin waves (2 spins and 176 couplings per cell, supercells of some thousands of spins): 18 s on 16 vCPUs (Intel Xeon).", "Together these used 2.5 vCPU-hours."]}}